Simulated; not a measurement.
{"material": "amorphous SiO₂/largely crystalline HfO₂ with an oxide layer of 75% P and 25% Nd", "family": "dipole layers between amorphous silica and largely crystalline hafnia", "design": {"dopant": "P", "codopant": "Nd", "share": 25}, "added_cations_1e14_per_cm2": {"Nd": 1.81, "P": 5.44}, "method": "Learned potentials made this structure. NEP89 quenched the two films, and PET-MAD relaxed them, and then, with every mass set to 25 u, melted the middle of the stack at 5000 K, held it at 3200 K for 4.5 ps, cooled it to 1400 K in 9 ps and then to 100 K, and relaxed it. r²SCAN in our DFT code at 500 eV (PAW, Γ point, dipole correction) then relaxed it for up to 12 steps, towards 0.12 eV/Å. Atoms tagged 0 stayed where the potentials put them, and those tagged 2 moved as one body. The undoped stacks' and crystalline oxides' values were calculated beforehand in our DFT code, with the same PAW files. A threshold shift is the vacuum step of a blank, which is the same stack with a layer of HfO₂, less this stack's. The learned potential is poor for open 4f shells, so it melted La in place of Nd, and only the DFT relaxation tells the two apart. There Nd is trivalent, with its 4f electrons held in the core, so their levels are left out of the gap. In trials with P alone, no chain of bonds joined the silica to the hafnia in 3 of 16 cells. The shift of such a cell is that of two separate faces with the oxide between them, and not of a bonded gate stack.", "check_against_measurements": "This method missed its check: for six elements, differences between mean shifts were 0.32 V off, where 0.25 was allowed and predicting no change gives 0.44. That supports a large change's direction, and not its size. The other quantities are unchecked. No measured shift was compared for Nd. No measured shift was compared for P.", "limits": "There is no silicon channel, gate metal or fixed charge, and the layer was put at the interface by hand. The potentials have no explicit long-range electrostatics. PET-MAD's energies favour large dipoles more than r²SCAN's do, so it probably exaggerates differences between layers. The slab's free faces can set its gap. The melt's height is fixed by an assumed volume for each oxide, which the added thickness mostly repeats.", "note": "This is one small glass. Its step scatters from glass to glass by 0.6 to 1.2 V, depending on the layer, so only the mean of many is a prediction. A state's shares are as our DFT code divides it among the atoms, and another division would give other shares.", "caution": "Some of these results are doubtful; see the notes after them.", "zero_of_the_shifts": "The blank only adds HfO₂ to HfO₂, which should shift nothing, yet its vacuum step lies 0.26 ± 0.05 V from that of the stack with no layer, for an unknown cause. So the zero of these shifts is unsure by about that much, and those from the blank were mostly more negative than the measured ones.", "threshold_shift_of_all_cells_V": {"mean": -0.706, "standard_error": 0.099, "cells": 126, "mean_from_the_stack_with_no_layer": -0.432}, "r2SCAN": {"vacuum_step_hafnia_less_silica_eV": 0.354, "slab_gap_eV": 3.903, "highest_filled_state_shares": {"Si": 0.0, "O": 0.95, "Hf": 0.05, "P": 0.0, "Nd": 0.0}, "lowest_empty_state_shares": {"Si": 0.18, "O": 0.7, "Hf": 0.05, "P": 0.01, "Nd": 0.06}, "threshold_shift_V": -2.047, "largest_force_left_eV_per_angstrom": 0.118, "dopants": {"Nd": {"effective_coordination_number": 4.28, "oxygen_bond_angstrom": 2.337, "share_of_its_oxygens_on_Si": 0.4, "share_of_its_oxygens_on_Hf": 0.6}, "P": {"effective_coordination_number": 3.93, "oxygen_bond_angstrom": 1.536, "share_of_its_oxygens_on_Si": 0.18, "share_of_its_oxygens_on_Hf": 0.68}}, "Si_O_Si_bridges": 42, "oxygens_on_one_Si": 12, "O_O_bonds": 0}, "structure_from_the_learned_potentials": {"cell_angstrom": [10.5, 10.5, 30.0], "elements": "Si O O O O O Si O O O O O Si Si O Si O O O Si O O O Si O Si Si Si O O Si Si O Si Si Si O O O Si Si O Si O O Si O O O O O Si O Si O O O O Si O Si O Si O O O O O O O O O O O O O O O Hf Hf O O O O O Hf Hf Hf Hf O O O O O O O Hf O Hf Hf O Hf O Hf Hf O O O O O Hf O O O O O O Hf O O O Hf O O Hf Hf O Hf O O Hf O Hf Hf O Hf O O O O O O Hf Hf O O P P Nd O P P O P O O O O O O O O O O Nd O O O P O", "tags": "11011111001111111000010010000111011000100000100000101010101000101110011111122212122121211121221121222221222111211212211212111112221221221112221111111111111111111111111111", "positions_angstrom": [[7.054, 0.386, 12.219], [9.439, 3.276, 12.256], [5.498, 1.942, 7.708], [4.859, 8.33, 11.778], [5.549, 6.228, 10.295], [3.609, 7.994, 9.615], [2.528, 6.858, 9.292], [7.576, 1.814, 17.694], [8.62, 5.064, 6.608], [3.021, 6.167, 7.915], [4.602, 2.582, 12.026], [8.008, 5.775, 9.301], [5.057, 7.779, 10.294], [6.091, 3.227, 12.243], [0.227, 6.362, 11.711], [6.054, 8.666, 14.323], [6.513, 7.135, 13.954], [2.45, 4.68, 5.706], [6.457, 4.384, 7.937], [3.416, 8.642, 6.169], [3.221, 0.674, 7.348], [7.638, 6.126, 11.865], [1.993, 8.897, 6.965], [6.089, 3.212, 6.886], [1.134, 0.152, 14.587], [8.752, 9.887, 7.23], [2.376, 6.126, 6.4], [6.188, 8.374, 7.72], [5.011, 3.895, 5.882], [3.772, 1.473, 9.804], [1.44, 5.394, 11.592], [4.364, 1.135, 11.292], [9.232, 0.253, 5.931], [6.957, 5.437, 10.53], [7.162, 5.742, 13.437], [0.744, 7.982, 7.492], [3.233, 3.182, 7.701], [9.786, 8.64, 7.403], [1.061, 7.562, 9.039], [7.53, 5.58, 7.724], [8.826, 3.444, 6.51], [0.48, 1.343, 7.548], [0.002, 1.269, 5.989], [3.533, 9.895, 5.139], [2.532, 5.792, 10.479], [3.462, 3.5, 6.102], [7.404, 2.807, 6.038], [4.726, 8.61, 7.103], [8.807, 0.345, 8.55], [3.287, 2.171, 5.195], [4.459, 8.95, 14.159], [3.953, 1.818, 8.25], [1.074, 3.841, 11.046], [2.821, 0.724, 5.742], [2.316, 5.15, 12.999], [9.991, 2.781, 5.582], [5.797, 0.415, 11.154], [9.069, 2.975, 8.052], [3.704, 9.05, 12.718], [6.768, 6.92, 7.302], [9.789, 1.638, 8.609], [0.836, 6.633, 6.562], [10.289, 3.852, 17.769], [7.237, 9.408, 7.056], [3.453, 0.081, 12.137], [0.957, 1.794, 12.413], [7.04, 1.982, 12.725], [3.229, 7.18, 5.488], [1.272, 0.677, 5.228], [6.658, 3.874, 10.83], [6.777, 9.858, 13.489], [6.148, 8.54, 9.338], [0.832, 5.619, 20.655], [8.392, 5.091, 14.235], [8.659, 2.19, 21.191], [10.054, 5.41, 24.812], [1.997, 5.416, 24.851], [7.565, 3.668, 23.043], [9.224, 3.308, 14.549], [0.849, 0.161, 24.432], [5.348, 2.582, 16.735], [10.091, 3.66, 22.854], [1.998, 8.91, 24.851], [6.634, 10.345, 20.552], [4.798, 5.422, 24.793], [10.402, 10.354, 20.713], [3.429, 8.915, 23.317], [7.496, 5.551, 19.031], [10.168, 3.733, 20.753], [9.46, 8.145, 13.721], [4.8, 1.921, 24.794], [8.975, 8.921, 21.232], [10.091, 7.162, 22.855], [4.84, 7.167, 22.834], [1.177, 0.161, 19.044], [3.976, 3.601, 18.715], [8.682, 5.418, 23.339], [6.551, 3.785, 20.057], [8.681, 1.918, 23.339], [0.849, 7.163, 24.433], [7.567, 7.17, 23.043], [6.09, 0.17, 24.426], [4.799, 8.919, 24.791], [1.552, 6.608, 16.827], [0.85, 3.662, 24.434], [2.311, 0.162, 23.033], [4.839, 3.665, 22.838], [0.186, 5.312, 17.222], [6.954, 6.868, 17.382], [3.616, 5.422, 21.117], [6.091, 3.669, 24.426], [8.788, 5.298, 21.213], [0.91, 8.408, 20.551], [7.239, 5.42, 24.856], [0.708, 1.864, 20.963], [2.313, 3.665, 23.036], [10.054, 8.918, 24.811], [9.796, 7.092, 20.726], [3.48, 2.179, 21.041], [2.001, 1.911, 24.851], [2.57, 6.878, 18.463], [6.091, 7.17, 24.423], [3.762, 8.529, 20.861], [0.896, 8.431, 16.281], [0.774, 8.49, 14.199], [5.694, 8.636, 20.29], [7.436, 2.73, 15.391], [3.43, 1.914, 23.319], [7.241, 1.921, 24.861], [7.563, 0.171, 23.044], [4.703, 3.788, 20.705], [7.238, 8.921, 24.857], [3.429, 5.417, 23.319], [2.132, 1.83, 19.529], [2.31, 7.165, 23.032], [8.681, 8.92, 23.337], [9.042, 6.772, 18.988], [3.255, 1.495, 17.71], [9.116, 0.406, 19.279], [4.838, 0.168, 22.838], [10.058, 1.912, 24.807], [10.089, 0.158, 22.852], [2.439, 7.009, 20.403], [7.393, 1.462, 19.79], [0.684, 3.964, 14.415], [6.066, 4.518, 13.242], [6.92, 8.377, 17.268], [4.498, 2.299, 18.035], [9.232, 8.225, 11.552], [6.28, 8.828, 15.911], [0.318, 0.658, 13.387], [1.661, 5.127, 14.413], [2.317, 8.286, 12.894], [6.947, 2.896, 16.815], [2.63, 5.174, 15.596], [7.052, 4.304, 17.328], [5.92, 8.932, 18.317], [8.307, 10.328, 11.452], [10.263, 1.939, 10.171], [6.401, 6.816, 20.137], [0.905, 6.453, 14.64], [0.96, 3.289, 18.792], [9.571, 1.304, 13.996], [8.275, 9.083, 17.293], [10.035, 0.036, 17.202], [5.364, 1.598, 19.061], [9.133, 3.974, 18.938], [0.244, 9.959, 12.473], [0.088, 2.747, 11.472], [9.927, 2.869, 16.525]]}, "structure_after_r2SCAN": {"cell_angstrom": [10.5, 10.5, 30.0], "elements": "Si O O O O O Si O O O O O Si Si O Si O O O Si O O O Si O Si Si Si O O Si Si O Si Si Si O O O Si Si O Si O O Si O O O O O Si O Si O O O O Si O Si O Si O O O O O O O O O O O O O O O Hf Hf O O O O O Hf Hf Hf Hf O O O O O O O Hf O Hf Hf O Hf O Hf Hf O O O O O Hf O O O O O O Hf O O O Hf O O Hf Hf O Hf O O Hf O Hf Hf O Hf O O O O O O Hf Hf O O P P Nd O P P O P O O O O O O O O O O Nd O O O P O", "tags": "11011111001111111000010010000111011000100000100000101010101000101110011111122212122121211121221121222221222111211212211212111112221221221112221111111111111111111111111111", "positions_angstrom": [[7.215, 0.278, 12.036], [9.581, 3.235, 12.235], [5.498, 1.942, 7.708], [4.988, 8.26, 11.775], [5.626, 6.177, 10.284], [3.662, 7.977, 9.63], [2.552, 6.876, 9.287], [7.854, 1.754, 17.524], [8.62, 5.064, 6.608], [3.021, 6.167, 7.915], [4.771, 2.512, 11.981], [8.062, 5.763, 9.274], [5.116, 7.722, 10.288], [6.269, 3.128, 12.189], [0.322, 6.347, 11.708], [6.285, 8.596, 14.253], [6.651, 7.025, 13.934], [2.45, 4.68, 5.706], [6.457, 4.384, 7.937], [3.416, 8.642, 6.169], [3.221, 0.674, 7.348], [7.748, 6.087, 11.844], [1.993, 8.897, 6.965], [6.089, 3.212, 6.886], [1.334, 0.13, 14.484], [8.752, 9.887, 7.23], [2.376, 6.126, 6.4], [6.188, 8.374, 7.72], [5.011, 3.895, 5.882], [3.818, 1.44, 9.8], [1.541, 5.38, 11.573], [4.499, 1.076, 11.249], [9.232, 0.253, 5.931], [7.044, 5.406, 10.518], [7.325, 5.642, 13.43], [0.744, 7.982, 7.492], [3.233, 3.182, 7.701], [9.786, 8.64, 7.403], [1.09, 7.581, 9.036], [7.53, 5.58, 7.724], [8.826, 3.444, 6.51], [0.48, 1.343, 7.548], [0.002, 1.269, 5.989], [3.533, 9.895, 5.139], [2.59, 5.778, 10.43], [3.462, 3.5, 6.102], [7.404, 2.807, 6.038], [4.726, 8.61, 7.103], [8.807, 0.345, 8.55], [3.287, 2.171, 5.195], [4.699, 8.951, 14.149], [3.953, 1.818, 8.25], [1.193, 3.817, 11.026], [2.821, 0.724, 5.742], [2.496, 5.161, 12.922], [9.991, 2.781, 5.582], [5.917, 0.344, 11.02], [9.069, 2.975, 8.052], [3.885, 9.014, 12.743], [6.768, 6.92, 7.302], [9.789, 1.638, 8.609], [0.836, 6.633, 6.562], [10.576, 3.74, 17.618], [7.237, 9.408, 7.056], [3.625, 0.03, 12.136], [1.096, 1.705, 12.298], [7.212, 1.854, 12.581], [3.229, 7.18, 5.488], [1.272, 0.677, 5.228], [6.803, 3.831, 10.789], [7.012, 9.673, 13.261], [6.174, 8.512, 9.33], [1.132, 5.582, 20.499], [8.607, 5.039, 14.173], [8.967, 2.153, 21.018], [10.368, 5.397, 24.628], [2.31, 5.402, 24.667], [7.879, 3.654, 22.859], [9.462, 3.25, 14.47], [1.162, 0.147, 24.248], [5.616, 2.52, 16.573], [10.405, 3.646, 22.671], [2.312, 8.896, 24.667], [6.956, 10.296, 20.397], [5.112, 5.408, 24.609], [10.699, 10.334, 20.546], [3.743, 8.901, 23.133], [7.832, 5.508, 18.853], [10.478, 3.702, 20.595], [9.584, 8.159, 13.85], [5.114, 1.908, 24.611], [9.276, 8.896, 21.039], [10.404, 7.148, 22.671], [5.153, 7.153, 22.65], [1.462, 0.134, 18.856], [4.218, 3.449, 18.566], [8.996, 5.404, 23.155], [6.824, 3.7, 19.855], [8.995, 1.904, 23.155], [1.163, 7.149, 24.25], [7.881, 7.156, 22.86], [6.404, 0.156, 24.243], [5.112, 8.906, 24.607], [1.736, 6.572, 16.763], [1.164, 3.648, 24.25], [2.624, 0.148, 22.849], [5.152, 3.652, 22.654], [0.417, 5.187, 17.009], [7.294, 6.829, 17.206], [3.928, 5.403, 20.931], [6.405, 3.655, 24.242], [9.085, 5.272, 21.015], [1.21, 8.387, 20.372], [7.552, 5.406, 24.672], [1.039, 1.843, 20.785], [2.627, 3.652, 22.852], [10.368, 8.904, 24.627], [10.096, 7.068, 20.548], [3.792, 2.147, 20.88], [2.314, 1.898, 24.667], [2.824, 6.793, 18.326], [6.405, 7.156, 24.239], [4.073, 8.494, 20.677], [1.105, 8.429, 16.235], [0.941, 8.448, 14.208], [6.018, 8.578, 20.176], [7.679, 2.651, 15.228], [3.744, 1.901, 23.135], [7.555, 1.908, 24.677], [7.877, 0.158, 22.861], [4.993, 3.761, 20.541], [7.552, 8.907, 24.673], [3.743, 5.403, 23.135], [2.454, 1.787, 19.356], [2.624, 7.151, 22.848], [8.995, 8.907, 23.154], [9.41, 6.697, 18.783], [3.54, 1.373, 17.5], [9.414, 0.404, 19.125], [5.152, 0.154, 22.654], [10.372, 1.898, 24.624], [10.403, 0.144, 22.668], [2.732, 6.983, 20.272], [7.676, 1.423, 19.63], [0.923, 3.923, 14.327], [6.268, 4.393, 13.222], [7.263, 8.343, 17.151], [4.772, 2.168, 17.866], [9.264, 8.142, 11.725], [6.638, 8.841, 15.794], [0.476, 0.573, 13.295], [1.866, 5.113, 14.347], [2.512, 8.244, 12.941], [7.203, 2.828, 16.664], [2.862, 5.195, 15.498], [7.345, 4.242, 17.145], [6.249, 8.863, 18.194], [8.463, 10.238, 11.246], [10.336, 1.951, 10.129], [6.752, 6.765, 19.96], [1.068, 6.415, 14.569], [1.287, 3.232, 18.595], [9.733, 1.223, 13.888], [8.612, 9.044, 17.186], [10.331, 0.026, 17.108], [5.653, 1.451, 18.855], [9.428, 3.886, 18.776], [0.381, 9.853, 12.408], [0.221, 2.712, 11.434], [10.207, 2.713, 16.402]]}, "notes_on_the_results": {"known_limit": "Where our DFT code holds a lanthanide's 4f shell in the core, it uses pslibrary's PAW files with an added f projector. That projector was set by agreement with VASP, so a repeat in VASP isn't wholly independent. "}, "run_times": ["melt and quench of 2 cells with the learned potential PET-MAD, 64 runs (170 atoms): 2,519 to 5,143 s each on 4 vCPUs (AMD EPYC, Intel Xeon).", "r²SCAN relaxation in our DFT code, 127 runs (170 atoms): 147 to 1,183 s each on 16 vCPUs (AMD EPYC, Intel Xeon).", "HSE06 single point in our DFT code, 4 runs (170 atoms): 701 to 963 s each on 16 vCPUs (Intel Xeon).", "r²SCAN relaxation in our DFT code (170 atoms): 905 s on 16 vCPUs (Intel Xeon)."]}